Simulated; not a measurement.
{"formula": "ZrNiZn4", "space_group": "Pmma", "property": "plasma frequency and Fermi velocity", "method": {"name": "r²SCAN", "program": "The DFT code and BoltzTraP2 26.3.1", "known_error": "In our tests on 28 metals, its plasma frequencies missed the measured ones by 13% in the median and were mostly too high, most of all in the magnets Fe and FeSn, at 1.7 and 2.6 times the measured."}, "notes": ["BoltzTraP2 interpolated the bands from 516 irreducible k-points. The sums over the Fermi surface are at 300 K, without spin–orbit coupling. The plasma frequency is Drude's, unscreened. All electrons are taken to have one mean free path λ, which isn't calculated. Correlations that make electrons heavier are left out."], "structure": {"cell": {"a": 6.717, "b": 4.017, "c": 6.59}, "sites": [["Zr", "2e", 0.25, 0, 0.3799], ["Ni", "2e", 0.25, 0, 0.7612], ["Zn", "2a", 0, 0, 0], ["Zn", "2f", 0.25, 0.5, 0.0453], ["Zn", "4j", 0.0555, 0.5, 0.6837]], "relaxed_in": "r²SCAN", "starting_structure": "a calculated one from the Alexandria database"}, "values": {"plasma_frequency_eV": 3.7, "rms_fermi_velocity_1e5_m_per_s": 4.15, "resistivity_times_mean_free_path_1e-16_ohm_m2": 16.0, "lowest_plasma_frequency_eV": 2.96, "highest_plasma_frequency_eV": 4.42, "resistivity_times_mean_free_path_along_best_axis_1e-16_ohm_m2": 11.8, "resistivity_times_mean_free_path_along_worst_axis_1e-16_ohm_m2": 22.1}, "ground_state": {"method": "r²SCAN", "program": "dft", "energy_above_hull_meV_per_atom": 25, "magnetic_order": "none"}, "notes_on_the_results": {"notes": ["The plasma frequency is 4.42 eV along b, 3.58 along c and 2.96 along a, with a root mean square of 3.70. On their own k-mesh, these sums have 0.45 states per eV and atom at the Fermi level.", "The resistivity times λ is 11.8 × 10⁻¹⁶ Ω m² along b, 17.3 along c and 22.1 along a, with a harmonic mean of 16.0."]}, "run_times": {"this_property": ["r²SCAN single point with band energies, 5 runs (12 atoms, 250 k-points): from 13 s (bands at 81 k-points) to 19 s (bands at 320 k-points) on 16 vCPUs (AMD EPYC), summing to 77 s.", "BoltzTraP2, band interpolation and Boltzmann transport, 3 runs (12 atoms, 6 bands): from 3 s (81 irreducible k-points) to 4 s (516 irreducible k-points) on 4 vCPUs (Intel Xeon), summing to 10 s.", "Together these used 21 vCPU-minutes."]}}